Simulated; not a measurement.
{"formula": "Ti3PN2", "space_group": "P6_3/mmc", "property": "relaxed structure and formation energy", "method": {"name": "r²SCAN", "program": "dft", "known_error": "On compounds other than oxides and halides in our tests, it missed measured formation enthalpies by 0.06 eV per atom and volumes by 1.6% on average. Its competing phases and elements may have used any of our builds. Put on one zero, their energies agreed within 0.13 meV per atom in nine of ten, but about one magnetic run in fifty ended in another state."}, "notes": ["A learned potential took the relaxation's first steps, and DFT finished it. No distortion of lower symmetry was looked for, except any that an order of spins or orbitals brings, so the crystal may be unstable against one.", "The hull is built from a list of measured and predicted phases of these elements, in the same method. Most of those were relaxed by a learned potential and then loosely by DFT, which in a few left the potential's cell as it was.", "In our tests the cohesive energies of 22 transition metals missed by 0.4 eV per atom on average, and a compound carries its elements' errors in proportion.", "The states at the Fermi level are averaged over about 0.1 eV.", "A label such as Ti1 counts that element's sites, in the structure's order.", "The formation energy is relative to ω-Ti (lower in r²SCAN than its usual form), black P (measured enthalpies usually start from red P or else from white P, which lies higher) and N₂ molecules.", "Our list of phases has no other structure of this formula, so none was compared."], "structure": {"cell": {"a": 3.093, "c": 16.228}, "sites": [["Ti", "2a", 0, 0, 0], ["Ti", "4f", "1/3", "2/3", 0.1434], ["P", "2b", 0, 0, 0.25], ["N", "4f", "1/3", "2/3", 0.5743]], "relaxed_in": "r²SCAN", "before_relaxation": {"source": "a calculated one from the Open Quantum Materials Database", "space_group": "P6_3/mmc", "cell": {"a": 3.082, "c": 16.357}, "sites": [["Ti", "2a", 0, 0, 0], ["Ti", "4f", "1/3", "2/3", 0.1434], ["P", "2b", 0, 0, 0.25], ["N", "4f", "1/3", "2/3", 0.5739]]}}, "values": {"formation_energy_eV_per_atom": -1.645, "energy_above_hull_meV_per_atom": 88, "cohesive_energy_eV_per_atom": 6.15, "band_gap_eV": 0.0, "states_at_fermi_level_per_eV_per_atom": 0.64, "unenhanced_sommerfeld_coefficient_mJ_per_K2_per_mol_of_atoms": 1.5, "density_g_per_cm3": 5.01, "volume_Å3_per_atom": 11.2, "magnetic_order": "none", "dimensions_of_bonding": 3, "is_polar": false, "nearest_neighbours_Å": {"Ti–N": 2.11, "Ti–P": 2.49}, "neighbours": {"Ti1": "6 N at 2.15 Å and 12 Ti (6 at 2.93 and 6 at 3.09 Å) [TiN₆ octahedron]", "Ti2": "3 N at 2.11 Å, 3 P at 2.49 Å and 10 Ti (3 at 2.93, 6 at 3.09 and 1 at 3.46 Å) [TiN₃P₃ octahedron, angles 77 to 94°]", "P": "6 Ti at 2.49 Å", "N": "6 Ti (3 at 2.11 and 3 at 2.15 Å)"}, "lowest_mixture_of_other_formulas": [{"formula": "TiN", "space_group": "Fm-3m", "share_of_atoms": 0.667, "formation_energy_eV_per_atom": -1.943, "structure_is_from": "the Materials Project"}, {"formula": "TiP", "space_group": "P6_3/mmc", "share_of_atoms": 0.333, "formation_energy_eV_per_atom": -1.314, "structure_is_from": "the Materials Project"}], "energy_above_that_mixture_meV_per_atom": 88}, "notes_on_the_results": {"notes": ["Through its 6 N, Ti1 shares edges with 12 Ti, and corners with 6 Ti (Ti–N–Ti 178°). Through its 3 P and 3 N, Ti2 shares a face with 1 Ti, edges with 9 Ti, and corners with 9 Ti (Ti–N/P–Ti 138 to 178°).", "No lower state came from starting with parallel or opposed spins."]}, "run_times": {"relaxation_and_ground_state": ["The learned potential PET-MAD, first guess at the structure, which DFT may not use (12 atoms): 14 s on 4 vCPUs (AMD EPYC).", "r²SCAN single point, 9 runs (12 atoms): from 7 s (432 k-points, light settings) to 19 s (432 k-points, spin-polarised, light settings) on 4 vCPUs (AMD EPYC), summing to 2.0 min.", "r²SCAN single point, 2 runs (24 atoms, 216 k-points, spin-polarised, light settings): 17 to 24 s each on 16 vCPUs (AMD EPYC).", "r²SCAN relaxation, 2 runs (12 atoms): 9 s (768 k-points, 7 steps) and 11 s (432 k-points, 6 steps) on 16 vCPUs (AMD EPYC).", "r²SCAN single point with band energies (12 atoms, 507 k-points, bands at 153 k-points): 8 s on 16 vCPUs (AMD EPYC).", "Together these used 27 vCPU-minutes."]}}